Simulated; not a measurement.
{"formula": "Ba6PdPtAu", "space_group": "P-31c", "property": "electric field gradients and quadrupole couplings", "method": {"name": "r²SCAN", "program": "our DFT code", "known_error": "These runs use's own PAW data, which differ from the ground state's."}, "notes": ["The gradients are for atoms at rest. Vzz is the tensor's principal value of largest size. A coupling is the size of eQVzz/h, for the isotope's tabulated quadrupole moment Q (Stone, IAEA, INDC(NDS)-0833, 2021).", "Spin–orbit coupling is left out, which can move the gradients at and beside Pt and Au. In our tests it moved some heavy elements' by next to nothing, and Bi's in Bi₂Se₃ by over half.", "We haven't compared a gradient at Pt with measurement, so the known error doesn't cover it."], "caution": "Some of these results are doubtful; see the notes after them.", "values": {"sites": {"Ba": {"Vzz_1e21_V_per_m2": -6.62, "asymmetry": 0.9, "isotope": "137Ba", "quadrupole_coupling_size_MHz": 37.8, "highest_NQR_line_MHz": 21.3}, "Pd": {"Vzz_1e21_V_per_m2": -0.55, "asymmetry": 0.0, "isotope": "105Pd", "quadrupole_coupling_size_MHz": 8.75, "highest_NQR_line_MHz": 2.63}, "Pt": {"Vzz_1e21_V_per_m2": -1.26, "asymmetry": 0.0}, "Au": {"Vzz_1e21_V_per_m2": -1.29, "asymmetry": 0.0, "Vzz_axis": "along c", "isotope": "197Au", "quadrupole_coupling_size_MHz": 17.1, "highest_NQR_line_MHz": 8.55}}}, "structure": {"cell": {"a": 7.927, "c": 15.078}, "sites": [["Ba", "12i", 0.0037, 0.3416, 0.6322], ["Pd", "2c", "1/3", "2/3", 0.25], ["Pt", "2d", "2/3", "1/3", 0.25], ["Au", "2b", 0, 0, 0]], "relaxed_in": "r²SCAN", "starting_structure": "a calculated one from the Alexandria database"}, "ground_state": {"method": "r²SCAN", "program": "our DFT code", "energy_above_hull_meV_per_atom": 5, "magnetic_order": "none"}, "notes_on_the_results": {"notes": ["At Au, a coarser mesh of k-points changes the gradient by 9%.", "By Löwdin's projections in our DFT code, Au's d orbitals hold 9.72 electrons, and dxy + dx²−y² − (dxz + dyz)/2 − dz² is +0.01, with z along the axis of Vzz. These counts move charge from anions to cations, so they compare only between sites with like neighbours, and to about 0.03 electron. A positive imbalance makes Vzz more positive, but uneven p orbitals, which aren't counted, often outweigh it.", "The gradient at Pd and Pt is what is left of large parts that cancel. In our repeats of gradients over 0.3 × 10²¹ V/m² that passed our other checks, our DFT code's and VASP's sizes differed by over a quarter at 3 of 36 sites of Pd.", "The gradient at Au is less sure than the known error says. Those of linear gold(I) were 11 to 38% too small, and those of square-planar gold(III) up to 1.9 mm/s off, most of all where the measured one is near zero.", "At Ba, Pd and Pt, a coarser mesh of k-points may change the gradient by up to a quarter, or by 0.04 × 10²¹ V/m² where it is small.", "Where the asymmetry is near 1, Vzz's sign and axis say little."]}, "run_times": {"this_property": ["Our DFT code, r²SCAN single point with electric field gradients (18 atoms, 320 k-points): 5.4 min on 4 vCPUs (Intel Xeon).", "Our DFT code, r²SCAN single point with electric field gradients on a coarser k-mesh as a check (18 atoms, 150 k-points): 2.1 min on 4 vCPUs (Intel Xeon).", "Our DFT code, r²SCAN single point (18 atoms, 150 k-points): 33 s on 16 vCPUs (AMD EPYC).", "Together these used 39 vCPU-minutes."]}}